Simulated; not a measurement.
{"formula": "Fe3O2(PO4)2", "space_group": "P2_1/c", "property": "refractive index and optical absorption", "method": {"name": "r²SCAN+U by independent particles, moved to HSE06's gap, without excitons, local fields, phonons or spin–orbit coupling", "program": "dft", "known_error": "We have no test on magnets, and in our tests on 54 other crystals with direct gaps over 1.2 eV, it missed the refractive index measured below the gap by 3% on average."}, "notes": ["The onsets share the error of HSE06's gap. In our tests on 44 magnetic insulators of 3d metals, HSE06 missed the measured gap, mostly an edge of absorption, by 0.7 eV on average, and was usually too wide.", "Coordinates of k are in the reciprocal axes of the conventional cell.", "The remaining notes are on the crystal's structure and ground state.", "In our tests on oxides, the gap in r²SCAN with a U missed measured ones by 0.5 eV on average, and was about as often too wide as too narrow.", "r²SCAN+U can choose the wrong magnetic order, or give one to a crystal that really has none."], "caution": "Some of these results are doubtful; see the notes after them.", "values": {"refractive_index_at_long_wavelengths": 2.16, "electronic_permittivity": 4.65, "refractive_index_at_589_nm": 2.79, "refractive_index_at_589_nm_by_polarisation": {"at 44° from c": 2.29, "along b": 2.92, "at 15° from a": 3.09}, "birefringence_at_long_wavelengths": 0.243, "birefringence_at_589_nm": 0.804, "abbe_number": null, "onset_of_direct_absorption_at_1_per_μm_eV": 2.11, "onset_above_band_gap_eV": 0.02, "onset_of_direct_absorption_at_10_per_μm_eV": 2.21, "direct_absorption_at_589_nm_per_μm": 0, "efficiency_of_an_ideal_solar_cell_0.5_μm_thick_by_direct_absorption_percent": 20.2}, "structure": {"cell": {"a": 7.351, "b": 7.249, "c": 7.329, "beta": 118.24}, "sites": [["Fe", "2a", 0, 0, 0], ["Fe", "4e", 0.2583, 0.2226, 0.774], ["P", "4e", 0.2541, 0.633, 0.9935], ["O", "4e", 0.0715, 0.7285, 0.4069], ["O", "4e", 0.2124, 0.5093, 0.8054], ["O", "4e", 0.2004, 0.1468, -0.0044], ["O", "4e", 0.252, 0.5168, 0.1646], ["O", "4e", 0.4527, 0.7406, 0.0668]], "relaxed_in": "r²SCAN+U (U = 2.5 eV on Fe)", "starting_structure": "a calculated one from the Materials Project"}, "ground_state": {"method": "r²SCAN+U", "program": "dft", "energy_above_hull_meV_per_atom": 59, "magnetic_order": "antiferromagnetic"}, "notes_on_the_results": {"notes": ["Every transition is moved up by 1.10 eV, which makes the least direct gap 2.11 eV, as in HSE06. That is also its band gap, to within 0.02 eV.", "The transition across r²SCAN+U's least direct gap, at the zone-boundary point k = (0, 0.5, 0.5), is weak: its Kane energy 2|p|²/m is 0.02 eV, as a mean over polarisations. No transition at that point up to 3.0 eV higher has a mean Kane energy of 1 eV.", "The polarisations' onsets lie close together: their spread, from where one reaches 1 per μm to where all do, is 0.04 eV.", "Up to 9 eV, the mean ε₂, smoothed, has peaks of 3.5 at 2.4 eV, 3.9 at 3.7 eV and 4.4 at 4.4 eV.", "The mean index doesn't rise from 656 nm to 486, where it is 2.44 and 2.10, so it has no Abbe number.", "Sunlight (AM1.5G) offers 12.6 mA/cm² above the band gap of 2.09 eV, of which a film 500 nm thick on a mirror, with no reflection at its front, absorbs 12.2. With only the radiative loss of a perfect absorber with that gap, a film's efficiency would be 20.2%. That is as uncertain as the absorption near the edge.", "The shift exceeds the gap that it corrects, so the strength of the absorption near the edge is uncertain. Where that absorption is strong, the index is uncertain too, even at long wavelengths. In a magnet one shift for all transitions is crude, and those within an ion's own shell, which colour many such crystals, are missing. Its magnetic order, with its orbitals, has less symmetry than the given structure, and so adds to any difference between polarisations. Domains, or warmth, would average that part out.", "The remaining notes are on the crystal's structure and ground state.", "Learned potentials relaxed some other structures of this formula and put them higher, and DFT didn't calculate them, so one may still be lower.", "In its magnetic order, a distortion shifts atoms by up to 0.02 Å, which is averaged out in the structure that is given."]}, "run_times": {"this_property": ["HSE06 single point with band energies (30 atoms, 3×3×3 k-mesh, bands at 2 k-points, spin-polarised): 2.2 min on 16 vCPUs (AMD EPYC).", "r²SCAN+U single point with independent-particle optics, 2 runs (30 atoms, 5×5×5 k-mesh, spin-polarised): 3.0 min (1 k-point for the optics, 68 empty bands) and 49 min (110 empty bands) on 16 vCPUs (AMD EPYC).", "Together these used 15 vCPU-hours."]}}